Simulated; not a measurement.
{"formula": "TmAl3(BO3)4", "space_group": "R32", "property": "dielectric response", "method": {"name": "r²SCAN perturbation theory, at 0 K", "program": "our DFT code", "known_error": "In our tests against measurements, in r²SCAN, electronic permittivities of main-group and closed-shell compounds were typically 4% too high (65 crystals), and static ones under 20 were 4% off (85, mostly measured at room temperature); in oxides with 4f in the core, three electronic ones were within 7% and four static ones under 30 were 1 to 22% off."}, "notes": ["The indices and the reflectance, at normal incidence, hold well below the gap and above the vibrations, and the polarisability is by Clausius and Mossotti's relation. A single permittivity is a mean over directions, and the single index and the reflectance follow from the mean electronic permittivity. The principal indices are listed lowest first, and the birefringence is their spread.", "Tensors have x along a and y in the plane of a and b, and a Born tensor is that of the atom at its site's listed position, with a row for each direction of the field. An element's sites are numbered in the structure's order.", "The listed frequencies are harmonic, at Γ and transverse, with each degenerate set given once. Stability away from Γ wasn't calculated.", "The static permittivity is for a cell that keeps its shape, so it leaves out any part from a piezoelectric strain.", "The remaining notes are on the crystal's structure and ground state.", "Tm is calculated as trivalent, with its 4f electrons held in the core, so their moment and levels are left out. Its PAW file is pslibrary's, regenerated with an added f projector that was set by agreement with VASP.", "Tm's empty 4f level may really lie below the conduction band, and narrow the gap.", "The gap in r²SCAN is usually too narrow, unless a real 4f level lies inside it."], "values": {"static_permittivity": 9.88, "electronic_permittivity": 3.07, "ionic_permittivity": 6.81, "refractive_index": 1.75, "principal_refractive_indices": [1.702, 1.775, 1.775], "birefringence": 0.072, "reflectance_below_the_gap": 0.075, "electronic_polarisability_Å3_per_formula_unit": 17.3, "static_permittivity_tensor": [[9.67, 0, 0], [0, 9.67, 0], [0, 0, 10.3]], "electronic_permittivity_tensor": [[3.15, 0, 0], [0, 3.15, 0], [0, 0, 2.9]], "born_charges_e": [{"site": "Tm", "mean": 3.74, "tensor": [[3.78, 0, 0], [0, 3.78, 0], [0, 0, 3.66]]}, {"site": "Al", "mean": 3.2, "tensor": [[3.17, 0, 0], [0, 3.25, 0.05], [0, 0.07, 3.17]]}, {"site": "B1", "mean": 2.27, "tensor": [[2.84, 0, 0], [0, 2.84, 0], [0, 0, 1.13]]}, {"site": "B2", "mean": 2.22, "tensor": [[2.51, 0, 0], [0, 2.93, 0.12], [0, -0.06, 1.22]]}, {"site": "O1", "mean": -1.82, "tensor": [[-2.57, 0, 0], [0, -1.43, -0.25], [0, -0.21, -1.45]]}, {"site": "O2", "mean": -1.85, "tensor": [[-2.5, 0, 0], [0, -1.62, -0.13], [0, -0.08, -1.42]]}, {"site": "O3", "mean": -1.88, "tensor": [[-1.76, -0.3, -0.33], [-0.32, -2.31, 0.07], [-0.33, 0.1, -1.56]]}], "infrared_active_frequencies_cm-1": [77, 104, 220, 233, 233, 261, 294, 306, 326, 342, 376, 383, 396, 424, 465, 489, 498, 499, 534, 613, 666, 677, 680, 711, 757, 769, 997, 1272, 1306, 1328, 1345], "permittivity_that_each_adds": [1.14, 1.58, 0.01, 0.01, 0.04, 0.02, 0.25, 0.03, 0.07, 0.3, 0.36, 0.4, 0.0, 0.07, 0.12, 0.0, 0.07, 1.36, 0.01, 0.02, 0.01, 0.31, 0.0, 0.02, 0.04, 0.05, 0.01, 0.33, 0.06, 0.0, 0.12], "other_optical_frequencies_cm-1": [266, 398, 559, 674, 978, 1023, 1319], "highest_polar_longitudinal_frequency_cm-1": 1467}, "structure": {"cell": {"a": 9.261, "c": 7.19}, "sites": [["Tm", "3a", 0, 0, 0], ["Al", "9d", 0.4445, 0, 0], ["B", "3b", 0, 0, 0.5], ["B", "9e", 0.5562, 0, 0.5], ["O", "9e", 0.1488, 0, 0.5], ["O", "9e", 0.408, 0, 0.5], ["O", "18f", 0.0327, 0.8173, 0.186]], "relaxed_in": "r²SCAN", "starting_structure": "a measured one from the Crystallography Open Database"}, "ground_state": {"method": "r²SCAN", "program": "our DFT code", "energy_above_hull_meV_per_atom": 0, "magnetic_order_without_4f_moments": "none"}, "notes_on_the_results": {"notes": ["Of the 6.81 that the ions add to the mean permittivity, 1.58 comes from the vibration at 104 cm⁻¹ (kinetic energy 56% Tm, 28% O and 10% Al), 1.36 from that at 499 cm⁻¹ (53% Al and 45% O) and 1.14 from that at 77 cm⁻¹ (45% Tm and 44% O). The polar vibrations' mean frequency, weighted by what each adds and taken over inverse squares, is 137 cm⁻¹.", "The lowest optical vibration's kinetic energy is 45% Tm and 44% O, and the highest one's 71% B and 28% O."]}, "run_times": {"this_property": ["Our DFT code, r²SCAN DFPT Γ-point phonons, permittivity and Born charges with their ground state (20 atoms, 4×4×4 k-mesh): 4.9 min on 16 vCPUs (Intel Xeon)."]}}